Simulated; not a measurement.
{"formula": "Pd2CuAu2", "space_group": "C2/m", "property": "Bader charges", "method": {"name": "r²SCAN, with Bader's analysis of the density", "program": "our DFT code", "known_error": "In our tests on over 100 crystals, our DFT code's and VASP's mean charges of an element differed by 0.01 e in the median, and by about 0.3 e at most, in perchlorates, where our DFT code's match a calculation with all the electrons."}, "notes": ["A Bader charge is not an oxidation state: in a salt it's usually smaller, and in an alloy it also counts how the atoms share the space.", "Our own script averages the atoms' charges, and gives any maximum of the density on a bond between two like atoms of a non-metal or metalloid to those atoms.", "Electrons between the atoms, as in an electride, count as an atom's unless the density has a maximum there.", "The values leave out spin–orbit coupling."], "structure": {"cell": {"a": 9.364, "b": 2.856, "c": 6.859, "beta": 123.34}, "sites": [["Pd", "4i", 0.406, 0, 0.6145], ["Cu", "2a", 0, 0, 0], ["Au", "4i", 0.2092, 0, 0.7994]], "relaxed_in": "r²SCAN", "starting_structure": "a calculated one from the Alexandria database"}, "values": {"mean_charges_e": {"Pd": -0.02, "Cu": 0.35, "Au": -0.15}, "mean_basin_volumes_Å3": {"Pd": 15.4, "Cu": 11.3, "Au": 17.3}}, "ground_state": {"method": "r²SCAN", "program": "our DFT code", "energy_above_hull_meV_per_atom": 42, "magnetic_order": "none"}, "run_times": {"this_property": ["Our DFT code, r²SCAN single point with Bader charges (5 atoms, 1,200 k-points): 56 s on 4 vCPUs (Intel Xeon)."]}}